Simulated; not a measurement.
{"formula": "TiO2", "space_group": "P4_2/mnm", "property": "point defect", "of": {"defect": "Au on Ti's site"}, "method": {"name": "DD-RSH-CAM supercell at one k-point, with the atoms relaxed from where r²SCAN left them after a search in PBEsol, and corrected for its size, with r²SCAN's changes of energy in a larger supercell of 192 atoms", "program": "VASP 6.6.1, with our DFT code for the band gap and the permittivities, and pydefect 0.10.1 for the correction", "known_error": "Only four levels of V to Ni in semiconductors were checked, which were 0.5 eV from measured ones on average and up to 1.2; those tests had no larger supercell, no relaxation in the hybrid and no 4d or 5d guest. This method failed a later check on impurities of many sorts, though it would have passed without the cases in Ge. It missed 6 of 24 measured levels, and we allowed at most a fifth. With each missed one put at a band edge, it was off by 19% of the gap on average, and a guess of mid-gap by 28%. That leaves out 82 more, which it hadn't settled or hadn't been run for. Of the 17 in hosts other than Ge it missed 3, and was off by 14%, against that guess's 25%."}, "notes": ["Charges from +1 to −3 were calculated, in a supercell of 78 atoms whose images lie 9.7 Å apart. There, at one mean-value k-point, away from Γ, VASP relaxed 23 defect structures with PBEsol, and then, with r²SCAN, the best at each charge that the defect held. A relaxation stops, often at its first step in the second functional, once it is predicted to gain under 4 meV more in the first or 8 meV in the second, and that gain is counted. One that runs out of steps may have up to 50 meV left. The size correction (after Kumagai and Oba) uses a static permittivity of over 200.", "Where Au has a partly filled d or f shell, its levels are less sure, since its starting structures and spins come from semilocal functionals, and a hybrid too can misplace such a shell.", "Each charge's spin was chosen at a k-point that splits degenerate levels, and in PBEsol unless another came close there, so a higher one may be the true one. Only the nearest neighbours are listed, so longer bonds may be left out.", "Spin–orbit coupling is left out, though it is strong in the 5d shell of Au, so any level or spin that involves that shell is less sure.", "The remaining notes are on the crystal's structure and ground state.", "A real form can lie above another if it is made at high pressure or temperature. DFT can also misrank two forms, as r²SCAN puts rutile above anatase, and hcp Co above bcc.", "The gap in r²SCAN is typically 20 to 30% too narrow, by our tests."], "caution": "Some of these results are doubtful; see the notes after them.", "values": {"host_band_gap_eV": 4.07, "stable_charges": [1, -1, -2, -3], "further_charges_may_be_stable": true, "transition_levels": [{"charges": "+1/-1", "above_valence_band_eV": 1.79, "below_conduction_band_eV": 2.28}, {"charges": "-1/-2", "above_valence_band_eV": 2.39, "below_conduction_band_eV": 1.68}, {"charges": "-2/-3", "above_valence_band_eV": 2.84, "below_conduction_band_eV": 1.23}]}, "structure": {"cell": {"a": 4.597, "c": 2.954}, "sites": [["Ti", "2a", 0, 0, 0], ["O", "4f", 0.3046, 0.3046, 0]], "relaxed_in": "r²SCAN", "starting_structure": "a measured one from the Crystallography Open Database"}, "ground_state": {"method": "r²SCAN", "program": "our DFT code", "energy_above_hull_meV_per_atom": 14, "magnetic_order": "none"}, "notes_on_the_results": {"notes": ["VASP then relaxed the perfect cell and six of the defect's structures in DD-RSH-CAM, on the same lattice. The perfect cell's atoms moved by up to 0.01 Å, which gained 0.06 eV, and the defect's structures were given the same moves beforehand. The valence-band top is the perfect cell's highest level, moved by r²SCAN's step from its k-point to the true top. The gap of 4.07 eV is DD-RSH-CAM's by our DFT code on r²SCAN's structure, plus the 0.02 eV by which relaxing widened it at the cell's k-point. DD-RSH-CAM's share of exact exchange falls from 100% at short range to 14% at long range, which is the inverse of the crystal's electronic permittivity, and is half way between at 0.3 Å. Where a band edge is made of d levels whose shell isn't full, DD-RSH-CAM's gap can be far too wide: by 1 to 3 eV in the monoxides from MnO to NiO (Liu et al., 2020, J. Phys.: Condens. Matter 32, 015502). In our tests it is 0.7 eV too wide in TiO₂, whose shell is empty, and in LiCoO₂, whose cobalt has no moment, it is 6.5 eV where HSE06 gives 4.2.", "With r²SCAN, VASP also relaxed the states that are stable or nearly so in a larger supercell, of 192 atoms whose images lie 13.0 Å apart, and corrected them likewise. That changed their energies by +0.01 eV at +1, −0.02 eV at 0, −0.01 eV at −1, +0.04 eV at −2 and +0.11 eV at −3. DD-RSH-CAM wasn't run in that cell, and its energies at those charges are given the same changes.", "As the Fermi level rises through the gap, the defect's charge goes from +1 to −1, then −2, then −3. (+1/−1) lies 1.79 eV above the valence-band top and 2.28 eV below the conduction-band bottom. It takes more than one electron at once, but there the charge 0 lies 0.02 eV higher, so near that a negative U isn't shown. (−1/−2) lies 2.39 eV above the valence-band top and 1.68 eV below the conduction-band bottom. (−2/−3) lies 2.84 eV above the valence-band top and 1.23 eV below the conduction-band bottom.", "Counting from the valence-band top, the study from r²SCAN's energies, in HSE06's gap of 3.4 eV, has (+1/−1) at 1.65 eV; (−1/−2) at 2.22 eV; (−2/−3) at 2.44 eV. That puts (+1/−1) 1.73 eV, (−1/−2) 1.17 eV and (−2/−3) 0.95 eV below HSE06's conduction-band bottom.", "At a charge of −1, it has 6 O at 1.99 to 2.42 Å, where Ti had 6 O at 1.94 to 1.99 Å. At a charge of −2, with one unpaired electron and 55% of the atoms' spin on one Au, it has 6 O at 2.11 to 2.39 Å, where Ti had 6 O at 1.94 to 1.99 Å. At a charge of −3, it has 6 O at 2.19 to 2.33 Å, where Ti had 6 O at 1.94 to 1.99 Å. At a charge of +1, it has 6 O at 1.98 Å, where Ti had 6 O at 1.94 to 1.99 Å.", "The defect's own relaxation in DD-RSH-CAM gained 0.03 eV at +1, 0.01 eV at 0, 0.03 eV at −1, 0.04 eV at −2 and 0.14 eV at −3.", "The following capture's numbers are only for information, and aren't settled, since one of its two states isn't counted as stable. At a charge of +1 the defect can capture an electron from the conduction-band bottom, which frees 2.26 eV. The atoms then move, by 1.5 amu^½ Å in mass-weighted distance, and give 1.15 eV to phonons, so the emission peaks at 1.11 eV. Of that relaxation, 0.27 eV is the correction for the cell's size, mostly for the ions' polarisation beyond it. The motion and its forces are only those within the cell. By the forces that set off that motion, the phonons' mean energy is 83 meV, and so the Huang–Rhys factor is 14. That makes the band 0.73 eV wide at half its height in the cold, and 0.76 eV at 300 K. The two states' parabolas cross 0.27 eV up, which is the classical barrier to capture without light. Any error in DD-RSH-CAM's gap passes into these energies. This capture is at the level (+1/0), 1.81 eV above the valence-band top and 2.26 eV below the conduction-band bottom. That isn't among the levels above, since the state at a charge of 0 misses being stable by 0.02 eV where it comes nearest. In that state, with one unpaired electron and 44% of the atoms' spin on one Au, it has 6 O at 2.00 to 2.13 Å, where Ti had 6 O at 1.94 to 1.99 Å.", "The functionals r²SCAN, HSE06 and DD-RSH-CAM agree that this defect can turn positive (a donor level) or negative (an acceptor level), and that it is stable at a charge of +1, −1, −2 and −3. A level counts here however deep it is, and needn't dope the crystal. Further charges may be stable in each. Of the levels that can be compared, (−1/−2) differs most: r²SCAN, HSE06 and DD-RSH-CAM put it 66%, 67% and 59% of the way up their gaps, and differ by 8% of the gap. These results aren't independent: each hybrid starts from r²SCAN's structures and spins and tries no other charge, and r²SCAN takes HSE06's band edges.", "Across a series of dopants on Ti's site in this crystal, r²SCAN, HSE06 and DD-RSH-CAM mostly agree on the trend of the levels that all three give as values. Among 10 dopants, 41 pairs of those levels have the same charges and lie at least 5% of the gap apart in some functional, and all three put 37 of these pairs in the same order. That leaves out any level that one of them doesn't settle, on which they may agree less. On whether a dopant can turn positive, negative, both or neither anywhere in the gap, they agree for 12 of the 13 whose stable charges all three give.", "The remaining notes are on the crystal's structure and ground state.", "The crystal lies 14 meV per atom above another structure of this formula, a measured one (COD 7206075) in space group I4_1/amd."]}, "run_times": {"this_property": ["Our DFT code, r²SCAN DFPT permittivity and Born charges with their ground state (6 atoms, 216 k-points, further k-points of its own for the field's response): 11 s on 4 vCPUs (AMD EPYC).", "Our DFT code, RPA@r²SCAN dielectric matrix at one q-point with its ground state (6 atoms, 8 k-points, 560 empty bands, 150 eV screening cutoff): 6 s on 4 vCPUs (AMD EPYC).", "Our DFT code, DD-RSH-CAM single point (6 atoms, 200 k-points): 11 s on 16 vCPUs (AMD EPYC).", "Our DFT code, DD-RSH-CAM's screened stand-in single point with band energies (6 atoms, 200 k-points, bands at 3 k-points): 23 s on 16 vCPUs (AMD EPYC).", "Our DFT code, r²SCAN single point (6 atoms, 144 k-points): 5 s on 4 vCPUs (AMD EPYC).", "Our DFT code, HSE06 single point with band energies (6 atoms, 200 k-points, bands at 3 k-points): 17 s on 16 vCPUs (AMD EPYC).", "Our DFT code, r²SCAN single point with band energies (6 atoms, 490 k-points, bands at 4 k-points): 9 s on 4 vCPUs (Intel Xeon).", "Our DFT code, r²SCAN DFPT Γ-point phonons, permittivity and Born charges with their ground state (6 atoms, 216 k-points, further k-points of its own for the field's response): 23 s on 4 vCPUs (AMD EPYC).", "Our DFT code, r²SCAN DFPT Γ-point phonons with their ground state (6 atoms, 882 k-points): 14 s on 16 vCPUs (AMD EPYC).", "pydefect, finite-size charge corrections, 42 runs: 1 to 7 s each on 4 vCPUs, summing to 1.8 min.", "Its runs, timed or not, include those on the perfect crystal, and the semilocal search for the defect's structures."]}}